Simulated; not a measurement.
{"formula": "C9H11Cl2NO2", "space_group": "C2/m", "property": "band gap", "method": {"name": "HSE06, without phonons or spin–orbit coupling, but for the values that name the coupling", "program": "dft", "known_error": "In our tests on crystals of molecules or rare-gas atoms, HSE06's gap was 2 to 4.6 eV narrower than our G₀W₀'s and 3.8 narrower than one measured band gap, though 0.3 above one edge of absorption."}, "notes": ["HSE06's band edges were sought on its k-mesh, at points where the ground state's bands lie at or near their edges, and where its own levels pointed to a narrower gap. So a place that symmetry doesn't fix is usually taken from those bands, and is only rough.", "Coordinates of k are in the reciprocal axes of the conventional cell."], "values": {"band_gap_eV": 6.16, "gap_type": "indirect, but nearly direct", "valence_top_at": "near k = (0.06, 0.39, −0.04)", "conduction_bottom_at": "zone-boundary point k = (0.5, 0.5, −0.5)", "least_direct_gap_eV": 6.17, "least_direct_gap_at": "zone-boundary point k = (0.5, 0.5, −0.5)", "band_gap_with_spin_orbit_eV": 6.15}, "structure": {"cell": {"a": 12.607, "b": 8.686, "c": 8.846, "beta": 106.62}, "sites": [["C", "4i", 0.1622, 0, 0.0403], ["C", "4i", 0.2093, 0, 0.3203], ["C", "4i", 0.2884, 0, 0.0892], ["C", "8j", 0.0412, 0.3629, 0.7526], ["C", "8j", 0.1673, 0.3575, 0.807], ["C", "8j", 0.2187, 0.3572, 0.6672], ["H", "4i", 0.0412, 0, 0.1544], ["H", "8j", 0.0091, 0.3498, 0.8547], ["H", "8j", 0.0098, 0.2678, 0.6712], ["H", "8j", 0.1536, 0.3611, 0.5551], ["H", "8j", 0.1916, 0.2529, 0.8762], ["H", "8j", 0.2314, 0.246, 0.3291], ["O", "4i", 0.1029, 0, 0.9025], ["O", "4i", 0.5, 0, 0.3316], ["N", "4i", 0.1254, 0, 0.168], ["Cl", "4i", 0.1383, 0, 0.4704], ["Cl", "4i", 0.333, 0, 0.914]], "relaxed_in": "r²SCAN+rVV10", "starting_structure": "a measured one from the Crystallography Open Database"}, "ground_state": {"method": "r²SCAN+rVV10", "program": "dft", "energy_above_hull_meV_per_atom": 238, "band_gap_eV": 4.9, "magnetic_order": "none"}, "notes_on_the_results": {"notes": ["The gap with spin–orbit coupling is HSE06's, less the 0.01 eV that the coupling takes from the gap in r²SCAN on this structure.", "The remaining notes are on the crystal's structure and ground state.", "Its volume ends 8% smaller and its cell's c ends 7% shorter than in the measured structure from which it began. The calculation leaves out thermal and zero-point expansion."]}, "run_times": {"this_property": ["HSE06 single point with band energies (50 atoms, 18 k-points, bands at 7 k-points): 29 s on 16 vCPUs (AMD EPYC).", "r²SCAN single point, 2 runs (50 atoms): 6 s (24 k-points) and 10 s (84 k-points) on 16 vCPUs (AMD EPYC).", "r²SCAN single point with band energies, 2 runs (50 atoms, 24 k-points): 15 s (bands at 52 k-points) and 18 s (bands at 63 k-points) on 16 vCPUs (AMD EPYC).", "r²SCAN+SOC single point with band energies (50 atoms, 24 k-points, with a search for the band edges over many further k-points): 18 s on 16 vCPUs (AMD EPYC).", "Together these used 26 vCPU-minutes.", "Of these, the runs added for a study of the band edges with spin–orbit coupling (methods run: r²SCAN, r²SCAN+SOC) used 18 vCPU-minutes.", "A calculation may also rest on runs that weren't added for it."]}}